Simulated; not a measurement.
{"formula": "Bi4GeS7", "space_group": "Cm", "property": "Seebeck coefficient against doping and temperature", "of": {"carriers": "holes"}, "method": {"name": "Boltzmann equation at a constant relaxation time, on r²SCAN's bands with spin–orbit coupling and without rVV10", "program": "The DFT code and BoltzTraP2 26.3.1", "known_error": "In our tests on 18 doped crystals with gaps under 1 eV in r²SCAN, it missed 76 measured coefficients by 24 μV/K in the median, and nine in ten by under 100. Our checks add no k-points between the lines that a note describes, so a value can occasionally be off by several times what they show, above all where many bands cross near an edge, as in a supercell."}, "notes": ["The undoped values hang on the gap, and the coefficient above all on the assumption that electrons and holes have the same relaxation time. At 300 K they hold only for a perfect crystal, since a real one's defects can outnumber so few carriers.", "Each mass is that of one parabolic band with as many holes and the same conductivity or Seebeck coefficient. Those are of the holes alone, and count the undoped crystal's own among them.", "The values without an axis are for grains of all orientations side by side. In so low a symmetry the axes are the conductivity's principal ones, which are found anew at each doping and temperature.", "While one sign of carrier conducts, the coefficient depends on how the relaxation time changes with energy, and not on its length. The second set of values has scattering in proportion to the density of states, which in doped crystals missed measurements by more, nearly always falling short, and sometimes had the wrong sign.", "The highest power factor is sought among the dopings of 10¹⁷ to 10²¹ per cm³ that give the coefficient the carriers' own sign, and leave the Fermi level within 0.5 eV of the gap.", "Doping only moves the Fermi level in the static crystal's bands, which is crude at 10²¹ per cm³. Phonon drag and polarons are left out, and whether the crystal can be so doped or so heated isn't calculated.", "The remaining notes are on the crystal's structure and ground state.", "The ground state's two gaps alone don't show whether spin–orbit coupling has inverted the bands.", "Without spin–orbit coupling, the gap in r²SCAN+rVV10 of a compound of Pb, Bi or Po can be far wider than the real one, as it is in PbTe and Bi₂Te₃.", "With spin–orbit coupling a gap in r²SCAN+rVV10 is usually too narrow, unless the bands are inverted, so it needn't be nearer the real one than the gap without."], "caution": "Some of these results are doubtful; see the notes after them.", "structure": {"cell": {"a": 12.954, "b": 3.948, "c": 11.982, "beta": 105.05}, "sites": [["Bi", "2a", 0, 0, 0], ["Bi", "2a", 0.1419, 0, 0.426], ["Bi", "2a", 0.3061, 0, 0.1527], ["Bi", "2a", 0.6611, 0, 0.7484], ["Ge", "2a", 0.8962, 0, 0.5712], ["S", "2a", 0.0243, 0, 0.7722], ["S", "2a", 0.2789, 0, 0.6389], ["S", "2a", 0.3456, 0, 0.9436], ["S", "2a", 0.5272, 0, 0.5316], ["S", "2a", 0.662, 0, 0.0276], ["S", "2a", 0.7525, 0, 0.3532], ["S", "2a", 0.9615, 0, 0.2131]], "relaxed_in": "r²SCAN+rVV10", "starting_structure": "a calculated one from the Alexandria database"}, "values": {"net_doping_per_cm3": [1e+18, 1e+19, 1e+20, 1e+21], "seebeck_coefficient_microvolt_per_K": {"300 K": [598, 405, 214, 62], "600 K": [-109, 315, 285, 101], "900 K": [-121, -58, 257, 123]}, "seebeck_coefficient_with_scattering_by_density_of_states_microvolt_per_K": {"300 K": [450, 338, 160, 19], "600 K": [-297, -263, 194, 56], "900 K": [-195, -212, -131, 77]}, "seebeck_coefficient_by_axis_microvolt_per_K": {"best conducting": {"300 K": [595, 403, 212, 59], "600 K": [-175, 261, 282, 100], "900 K": [-168, -121, 231, 124]}, "second": {"300 K": [594, 401, 208, 54], "600 K": [-112, 306, 276, 92], "900 K": [-120, -60, 249, 116]}, "third": {"300 K": [611, 416, 231, 77], "600 K": [214, 446, 305, 113], "900 K": [148, 229, 315, 130]}}, "conductivity_over_relaxation_time_1e18_per_ohm_m_s": {"300 K": [0.03, 0.3, 2.9, 22], "600 K": [0.24, 0.29, 2.3, 18], "900 K": [1.2, 1.1, 1.9, 14]}, "conductivity_over_relaxation_time_by_axis_1e18_per_ohm_m_s": {"best conducting": {"300 K": [0.038, 0.37, 3.6, 26], "600 K": [0.39, 0.39, 2.8, 21], "900 K": [2.1, 1.8, 2.4, 17]}, "second": {"300 K": [0.033, 0.33, 3.2, 22], "600 K": [0.26, 0.31, 2.4, 17], "900 K": [1.3, 1.1, 1.9, 13]}, "third": {"300 K": [0.018, 0.18, 1.8, 18], "600 K": [0.082, 0.18, 1.6, 14], "900 K": [0.36, 0.4, 1.4, 11]}}, "undoped_seebeck_coefficient_microvolt_per_K": {"300 K": -312, "600 K": -165, "900 K": -126}, "undoped_seebeck_coefficient_with_scattering_by_density_of_states_microvolt_per_K": {"300 K": -567, "600 K": -284, "900 K": -193}, "undoped_seebeck_coefficient_by_axis_microvolt_per_K": {"best conducting": {"300 K": -381, "600 K": -218, "900 K": -172}, "second": {"300 K": -309, "600 K": -166, "900 K": -125}, "third": {"300 K": 35, "600 K": 133, "900 K": 138}}, "undoped_conductivity_over_relaxation_time_1e18_per_ohm_m_s": {"300 K": 0.0039, "600 K": 0.27, "900 K": 1.3}, "undoped_conductivity_over_relaxation_time_by_axis_1e18_per_ohm_m_s": {"best conducting": {"300 K": 0.0062, "600 K": 0.44, "900 K": 2.1}, "second": {"300 K": 0.0044, "600 K": 0.29, "900 K": 1.3}, "third": {"300 K": 0.0012, "600 K": 0.08, "900 K": 0.36}}, "undoped_carriers_of_each_sign_per_cm3": {"300 K": 2.8e+16, "600 K": 2.4e+18, "900 K": 1.4e+19}, "fermi_level_below_the_valence_band_top_eV": {"300 K": [-0.11, -0.05, 0.02, 0.14], "600 K": [-0.23, -0.17, -0.05, 0.11], "900 K": [-0.28, -0.26, -0.13, 0.08]}, "conductivity_mass_in_electron_masses": {"300 K": [0.95, 0.95, 0.98, 1.3], "600 K": [1.2, 1.2, 1.2, 1.6], "900 K": [1.6, 1.6, 1.6, 2.1]}, "seebeck_mass_in_electron_masses": {"300 K": [2.3, 2.3, 2.3, 2.1], "600 K": [2.2, 2.2, 2.1, 1.8], "900 K": [1.9, 1.9, 1.9, 1.6]}, "highest_power_factor_over_relaxation_time_1e10_W_per_m_K2_s": {"300 K": 15, "600 K": 25, "900 K": 25}, "doping_at_that_power_factor_per_cm3": {"300 K": 2e+20, "600 K": 4e+20, "900 K": 5e+20}, "seebeck_coefficient_at_that_power_factor_microvolt_per_K": {"300 K": 156, "600 K": 179, "900 K": 183}, "gap_of_these_bands_eV": 0.33}, "ground_state": {"method": "r²SCAN+rVV10", "program": "dft", "energy_above_hull_meV_per_atom": 49, "magnetic_order": "none"}, "notes_on_the_results": {"notes": ["The undoped crystal's own electrons and holes change the coefficient by 10 μV/K or more up to 10¹⁹ per cm³ at 600 K and up to 10²⁰ at 900 K, and the second set's often at heavier doping and lower temperature too. Those values, of which some even have their sign reversed, hang on the gap, and on giving electrons and holes the same relaxation time. r²SCAN usually makes a gap too narrow. HSE06 gives these bands a gap of 0.56 eV.", "The bands have a gap of 0.33 eV, against a gap of 1.04 eV without spin–orbit coupling.", "Within 0.3 eV of their top, the valence bands have maxima at a point near k = (0.01, 0.18, −0.5) (2 valleys, in one spin–orbit branch), at the zone-boundary point k = (1, 0, 0) (one valley, 0.01 eV lower) and at a point near k = (0, 0.23, 0) (2 valleys, in one spin–orbit branch, 0.03 eV lower). Here k is in the reciprocal axes of the conventional cell. Valleys with a barrier of under 15 meV between them count as one. Where the coupling parts the spins, a valley that is named for a point may lie beside it. Where two bands cross, the interpolation can make the crossing look like a valley.", "The sums count the calculated bands' states within 1.2 eV of the band edges, with BoltzTraP2's limit on the Fermi function's argument (fd._FD_XMAX) set to 60. For the second set, our script finds the mean squared velocity at each energy in bins of 0.005 meV, on up to eight randomly shifted k-meshes.", "BoltzTraP2 interpolated the bands from 1,700 k-points that symmetry leaves distinct, and misses further points near the edges by about 1 meV. The crystal's lattice planes lie up to 11.6 Å apart, so each k-point near a band edge was put on a line of 16 across the zone, at right angles to those planes. As a check, the sums were repeated with lines of half as many, and with a Fourier series that is smoother from one line to the next, each time with other random shifts. That changes the given tables of Seebeck coefficients and conductivities by 3% or less, with a coefficient's size taken as at least 86 μV/K and at most 500.", "The remaining notes are on the crystal's structure and ground state.", "The crystal's relaxation moved far from the starting structure.", "The crystal's strongest bonds, judged by their lengths, formed layers before its relaxation, and now form a three-dimensional network."]}, "run_times": {"this_property": ["r²SCAN single point, 2 runs (12 atoms): 11 s (36 k-points) and 24 s (150 k-points) on 4 vCPUs (AMD EPYC).", "r²SCAN single point with band energies (12 atoms, 36 k-points, bands at 100 k-points): 16 s on 16 vCPUs (AMD EPYC).", "r²SCAN single point with band energies, 2 runs (12 atoms, 36 k-points): 20 s (bands at 40 k-points) and 24 s (bands at 47 k-points) on 4 vCPUs (AMD EPYC).", "r²SCAN+SOC single point with band energies, 4 runs (12 atoms, 36 k-points): from 28 s (bands at 48 k-points) to 95 s (bands at 190 k-points) on 16 vCPUs (AMD EPYC), summing to 4.0 min.", "r²SCAN+SOC single point with band energies, 6 runs (12 atoms, 36 k-points): from 2.0 min to 3.0 min (both of those: bands at 211 k-points) on 16 vCPUs (Intel Xeon), summing to 14 min.", "BoltzTraP2, band interpolation and Boltzmann transport, 3 runs (12 atoms, 16 bands): from 65 s to 1.8 min (both of those: 1,700 irreducible k-points) on 4 vCPUs (Intel Xeon), summing to 4.1 min.", "BoltzTraP2, band interpolation and search for valleys (12 atoms, 16 bands, 438 irreducible k-points): 13 s on 4 vCPUs (AMD EPYC).", "Together these used 5.3 vCPU-hours."]}}